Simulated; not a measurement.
{"formula": "Ag3Bi7S12", "space_group": "C2/m", "property": "band gap under pressure", "method": {"name": "r²SCAN, from cells of slightly less and more volume with the shape and atoms relaxed, at 0 K", "program": "dft", "known_error": "In our tests of r²SCAN on nine mostly stiff crystals without moments, the gap's dE/d ln V was on average 1.0 eV from the measured one and its dE/dP 7 meV per GPa, though a soft crystal's error per GPa can be many times that."}, "notes": ["The remaining notes are on the crystal's structure and ground state.", "The ground state's two gaps alone don't show whether spin–orbit coupling has inverted the bands.", "r²SCAN puts Cu's and Ag's filled d levels too high, so such a compound's gap is typically 0.6 to 1.1 eV too narrow, and can close.", "With spin–orbit coupling a gap in r²SCAN is usually too narrow, unless the bands are inverted, so it needn't be nearer the real one than the gap without."], "caution": "Some of these results are doubtful; see the notes after them.", "structure": {"cell": {"a": 13.394, "b": 4.044, "c": 20.38, "beta": 101.67}, "sites": [["Ag", "2a", 0, 0, 0], ["Ag", "4i", 0.2966, 0, 0.5849], ["Bi", "2c", 0, 0, 0.5], ["Bi", "4i", 0.0792, 0, 0.2335], ["Bi", "4i", 0.2408, 0, 0.9117], ["Bi", "4i", 0.3822, 0, 0.3279], ["S", "4i", 0.0241, 0, 0.3672], ["S", "4i", 0.1241, 0, 0.1123], ["S", "4i", 0.2736, 0, 0.7071], ["S", "4i", 0.3496, 0, 0.4689], ["S", "4i", 0.3615, 0, 0.0287], ["S", "4i", 0.4341, 0, 0.2051]], "relaxed_in": "r²SCAN", "starting_structure": "a calculated one from the Materials Project"}, "values": {"gap_slope_with_pressure_meV_per_GPa": -29.0, "gap_slope_with_log_volume_eV": 1.16, "least_direct_gap_slope_with_log_volume_eV": 1.16, "hydrostatic_bulk_modulus_GPa": 40.1}, "ground_state": {"method": "r²SCAN", "program": "dft", "energy_above_hull_meV_per_atom": 4, "band_gap_eV": 0.8, "band_gap_with_spin_orbit_eV": 0.33, "magnetic_order": "none"}, "notes_on_the_results": {"notes": ["With 2% less and more volume (steps of 0.02 in ln V), and the shape and atoms relaxed, the pressure changes by +0.86 and −0.74 GPa, which is a bulk modulus of 40.1 GPa. Each 1% of volume changes a by 0.53%, b by 0.24% and c by 0.14%, and the angles too.", "The r²SCAN gap changes by −26 meV when squeezed and by +21 meV when stretched, so dE/d ln V is 1.16 eV and dE/dP is −29.0 meV per GPa.", "The gap stays direct, so the least direct gap has nearly the same slope.", "Spin–orbit coupling more than halves the gap in r²SCAN, so these values, which leave it out, may be far off."]}, "run_times": {"this_property": ["r²SCAN relaxation in a fixed cell, 7 runs (22 atoms, 80 k-points): from 34 s (4 steps) to 63 s (6 steps) on 16 vCPUs (AMD EPYC), summing to 5.8 min.", "r²SCAN single point with band energies, 3 runs (22 atoms, bands at 31 k-points): from 17 s to 19 s (both of those: 48 k-points) on 16 vCPUs (AMD EPYC), summing to 54 s.", "Together these used 1.8 vCPU-hours."]}}